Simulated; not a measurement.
{"formula": "Mg4Au3As", "space_group": "R-3m", "property": "orbital make-up of the electronic states", "method": {"name": "r²SCAN, with Löwdin's projections of the states", "program": "our DFT code", "known_error": "In our tests on 61 crystals, our DFT code and VASP agreed within 0.05 eV on a centre and 1 point on a share nine times in ten, but another choice of orbitals often changes a share by 10 to 60% of itself, and typically moves a centre by 0.1 eV, or by 0.3 for an early metal's d and 0.7 for a metal's p."}, "notes": ["Our DFT code projects the states on free atoms' orbitals, made orthogonal by Löwdin's method, and our own script averages over energy, so counts and shares are approximate.", "A shell's centre is the mean energy of the middle 80% of its filled states, over all its element's atoms, and its marks are the means around their 10% and 90% points. Its count includes its share of the bonds, so a formally empty shell has one too.", "Energies are from the Fermi level, and states are counted down to −12 eV, or −17 for As 4s and As 4p. A shell may have gaps between its marks, so its centre is a mean and needn't be a level. Weight in a distant band can pull a mark far out, and the centre too.", "Densities of states are of both spins, and are converged to about 5%, except beside narrow peaks and in dips. Those at the Fermi level are averaged over about 0.1 eV, so beside a steep edge they take in its tail.", "These states are calculated without spin–orbit coupling, which would split Au 5d."], "caution": "Some of these results are doubtful; see the notes after them.", "values": {"filled_shells": {"Au 5d": {"electrons_per_atom": 9.8, "centre_eV": -5.09, "lower_mark_eV": -6.1, "upper_mark_eV": -3.9}, "As 4s": {"electrons_per_atom": 1.9, "centre_eV": -11.28, "lower_mark_eV": -12.0, "upper_mark_eV": -5.7}, "As 4p": {"electrons_per_atom": 4.6, "centre_eV": -3.45, "lower_mark_eV": -6.2, "upper_mark_eV": -1.2}}, "states_at_the_fermi_level_per_eV_per_atom": 0.28, "mean_states_per_eV_per_atom_in_ranges_from_the_fermi_level": {"−1.5 to 0 eV": 0.25, "−0.3 to 0 eV": 0.28, "0 to 0.3 eV": 0.28, "0 to 1.5 eV": 0.3}, "shares_at_the_fermi_level_percent": {"As 4p": 15, "Au 5d": 6, "As 4s": 1, "the rest": 78}, "states_at_the_fermi_level_per_eV_per_atom_of_its_element": {"Au 5d": 0.042, "As 4s": 0.028, "As 4p": 0.34}}, "structure": {"cell": {"a": 4.624, "c": 23.463}, "sites": [["Mg", "6c", 0, 0, 0.1223], ["Mg", "6c", 0, 0, 0.3768], ["Au", "3a", 0, 0, 0], ["Au", "6c", 0, 0, 0.2595], ["As", "3b", 0, 0, 0.5]], "relaxed_in": "r²SCAN", "starting_structure": "a calculated one from the Alexandria database"}, "ground_state": {"method": "r²SCAN", "program": "our DFT code", "energy_above_hull_meV_per_atom": 116, "magnetic_order": "none"}, "notes_on_the_results": {"notes": ["Within 1.5 eV of the Fermi level the density of states, per eV and atom and averaged over about 0.1 eV, is highest (0.33) at +1.00 eV. Within 1.5 eV of the Fermi level it is lowest (0.19) at −0.80 eV.", "The rest of the states lies in shells that aren't named, such as most elements' outer s, or in no orbital, as between the atoms. At the Fermi level it is so large that the named shells are a poor description. Most metals' empty p shells aren't projected on, so their neighbours' counts and shares take in part of that weight."]}, "run_times": {"this_property": ["Our DFT code, r²SCAN single point with density of states (8 atoms, 9×9×9 k-mesh, 17×17×17 k-mesh for the density of states): 26 s on 16 vCPUs (AMD EPYC)."]}}